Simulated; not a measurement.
{"formula": "Lu2O3", "space_group": "C2/m", "property": "band gap", "method": {"name": "HSE06, without phonons or spin–orbit coupling, but for the values that name the coupling", "program": "dft"}, "notes": ["The change that spin–orbit coupling makes to the gap is from HSE06 made self-consistent with it.", "Coordinates of k are in the reciprocal axes of the conventional cell."], "caution": "The crystal's structure or ground state is in some doubt; see the notes after the results.", "structure": {"cell": {"a": 13.755, "b": 3.387, "c": 8.413, "beta": 100.39}, "sites": [["Lu", "4i", 0.1352, 0, 0.4867], ["Lu", "4i", 0.1914, 0, 0.1374], ["Lu", "4i", 0.4678, 0, 0.1853], ["O", "2a", 0, 0, 0], ["O", "4i", 0.0305, 0, 0.657], ["O", "4i", 0.292, 0, 0.3779], ["O", "4i", 0.3257, 0, 0.0323], ["O", "4i", 0.3727, 0, 0.7194]], "relaxed_in": "r²SCAN", "starting_structure": "a calculated one from the Materials Project"}, "values": {"band_gap_eV": 5.72, "gap_type": "indirect, but nearly direct", "valence_top_at": "Γ", "conduction_bottom_at": "zone-boundary point k = (1, 0, 0)", "least_direct_gap_eV": 5.74, "least_direct_gap_at": "Γ", "band_gap_with_spin_orbit_eV": 5.69, "least_direct_gap_with_spin_orbit_eV": 5.71}, "measured": ["Measured on Lu2O3 (Ia-3): band gap 5.5 eV.", "Measured on Lu2O3 (cubic, Ia-3): band gap 5.8 eV.", "Measured on Lu2O3 (Ia-3): band gap 5.5 eV (optical edge)."], "ground_state": {"method": "r²SCAN", "program": "dft", "energy_above_hull_meV_per_atom": 43, "band_gap_eV": 4.5, "magnetic_order": "none"}, "notes_on_the_results": {"notes": ["The remaining notes are on the crystal's structure and ground state.", "The crystal lies 43 meV per atom above another structure of this formula, a measured one (COD 1537844) in space group Ia-3."], "on_the_method": {"known_error": "In our tests on crystals other than halides to which it gave 4 to 6 eV, HSE06 missed 14 measured band gaps by 0.4 eV on average, nearly always too narrow, and 28 edges of absorption by as much, either way."}}, "run_times": {"this_property": ["HSE06 single point with band energies (15 atoms, 36 k-points, bands at 3 k-points): 17 s on 16 vCPUs (AMD EPYC).", "r²SCAN+SOC single point with band energies (15 atoms, 36 k-points, with a search for the band edges over many further k-points): 87 s on 4 vCPUs (Intel Xeon Platinum 8488C).", "HSE06+SOC single point with band energies (15 atoms, 36 k-points, bands at 1 k-point): 1.7 min on 32 vCPUs (AMD EPYC).", "Together these used 66 vCPU-minutes."]}}